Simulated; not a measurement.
{"reaction": "[MoO₂(C₃H₂O₄)(OH)(H₂O)]⁻ + C₃H₄O₄ ⇌ [MoO₂(C₃H₂O₄)(C₃H₃O₄)(H₂O)]⁻ + H₂O", "what": "Exchange of hydroxide, oxide or water for C₃H₄O₄, to give Mo(VI) with 2 × malonate, at a net charge of −1", "ligand": {"name": "malonate", "as_a_neutral_molecule": "C₃H₄O₄", "SMILES_without_its_movable_protons,_and_with_its_donors_numbered": "[O-:1]C(=[O:2])CC([O-:3])=[O:4]"}, "about": "An equilibrium in water at 25 °C and infinite dilution, of the sort that decides what wet etches, cleans and polishes dissolve and keep in solution. A complex here has one central atom, and is given in its lowest form found, with whatever number of bound waters that has. Ions and ligands are crossed to fill series, so many of these species would really precipitate, polymerise or react further, or form too slowly to be seen, and none of that is considered.", "series": ["Exchange of hydroxide, oxide or water for C₃H₄O₄, to give M(VI) with 2 × malonate, at a net charge of −1", "Exchange of hydroxide, oxide or water for L, with a charge of 0, to give Mo(VI) with 2 × L, at a net charge of −1", "Exchange of hydroxide, oxide or water for C₃H₄O₄, to give Mo(VI) with n × malonate, at a net charge of −1", "Exchange of hydroxide, oxide or water for C₃H₄O₄, to give Mo(VI) with 2 × malonate, at a net charge of q"], "method": {"solvent": "There are two models of the water, both inside a continuum. The fuller one gives each solute 12 explicit outer waters, beyond any that are bound to its centre. The other has no outer waters. The continuum has no hydrogen bonds, and hydrates small or highly charged ions too weakly, so without outer waters a reaction that neutralises charge is often too favourable by many powers of ten.", "structures": "The learned potential OrbMol-v2, with a cheap continuum and corrections from DFT, searched the number of bound waters, the donors, the protons' places, the shape and the conformation. The lowest forms were then relaxed in B3LYP-D4 by PySCF, in C-PCM water with SMD's radii, with def2-SVP on H to F, def2-TZVP on heavier atoms (less the main groups' f functions), and diffuse functions on N, chalcogens and halogens. They were ranked by their free energy in ωB97M-V, the main method, less 8 kJ/mol for each bound water, which is our estimate of its gain from outer waters. The lowest was given outer waters, as were any close second and any likely form with one or two more bound waters, which may last only among outer ones. The lowest of those was then taken, by that method and the potential's vibrations, or by DFT's own where those were in doubt. It's used in every method. The model with no outer waters uses the form from which that cluster was begun, which needn't be its own lowest. Except under its clusters, a species is described below as it is with no outer waters.", "outer_waters": "The learned potential searched about 250 arrangements of the outer waters on that form, and B3LYP-D4 relaxed the whole of the likeliest cluster in which the solute keeps its protons and ligands. Its vibrations are from one-sided differences of DFT's forces, less the potential's estimate of their anharmonic error. A solute X has the chemical potential of X(H₂O)₁₂, less that of (H₂O)₁₂ at a twelfth of the liquid's concentration. One minimum so stands for the liquid's many arrangements. Bound waters may come off as it relaxes, which leaves more than 12 outer ones, and those further ones are subtracted at water's own chemical potential. The solute's conformation isn't searched again among the waters, so it may keep an inner hydrogen bond that they would really open. A free ligand, or an ion with only water's ligands, usually has the mean of two or three independent searches. Any CCSD(T) value with outer waters is ωB97M-V's, plus what CCSD(T) changes in the reaction without them, in which each proton is for this counted as H₃O⁺ less H₂O. There is none if a species has another form among the waters.", "free_energies": "All methods share the terms for nuclear motion: a rigid rotor with B3LYP-D4's unscaled harmonic vibrations, from differences of its forces, with Grimme's free-rotor entropy for modes under about 100 cm⁻¹. Small imaginary wavenumbers, which waters' nearly free turns often give, count as real. The terms include the spin's multiplicity and the symmetry number, which for a complex and its clusters is that of its donors on the nearest ideal polyhedron, halved if it's chiral and its ligand isn't. A linear complex has the whole molecule's, if that is larger. Other forms, conformers and orbital degeneracy aren't counted. Solutes are at 1 mol/L, and water is the pure liquid.", "stand_ins": "So it searched again, with a closed-shell element standing in for the centre, for the forms and outer waters of [MoO₂(C₃H₂O₄)(OH)(H₂O)]⁻, and for the forms and outer waters of [MoO₂(C₃H₂O₄)(C₃H₃O₄)(H₂O)]⁻. DFT relaxed both results with the real element, and the second was taken if it was clearly lower or a new form.", "open_forms": "Where one of the free ligand's lowest forms was closed by a hydrogen bond from an acidic OH, its open conformers were searched too, and the lowest was also given outer waters, unless it lay far higher.", "energies": "Final energies are single points by PySCF, in the def2-TZVPD basis with density fitting, in SMD's continuum of water at 25 °C, with SMD18's radii for Br and I and at least 2 Å for each metal. Elements past Kr have def2's scalar-relativistic core potentials, and there is no other relativity, no spin–orbit coupling and no counterpoise correction. The second continuum is C-PCM, with 1.2 times the van der Waals radii (1.32 Å for H, and at least 2.4 Å for metals) and no surface tensions. The values in a vacuum are on the same structures. There most ions with two or more negative charges don't bind their last electrons, which only the basis holds in.", "water": "With outer waters, a water molecule's chemical potential is the step from (H₂O)₁₂ to (H₂O)₁₃, by the means of about 16 searches of each. Without them, it's that of one molecule in the continuum, at 55.34 mol/L.", "properties": "Charges, spins and Wiberg's bond orders are of ωB97M-V's orbitals in SMD, in intrinsic atomic orbitals that are built on the free atoms' Hartree–Fock orbitals. The frontier levels are that calculation's too, where the lowest empty one is often a diffuse state, and the dipole is about the centre of mass.", "tests": "Of 464 species that were searched again with twice the starts, 13 came out over 14 kJ/mol lower with outer waters, which is 2.5 powers of ten in a constant, and 13 as much higher. The largest fall was 25 kJ/mol. Of 925 searches of outer waters on ions that had several, 1 ended over 25 kJ/mol above their middle one, or the lower of two. Such a stray is left out, but wouldn't be noticed in a complex with a ligand, which nearly always has only one. In 189 reactions with no outer waters, ωB97M-V/def2-QZVPPD was 2.9 kJ/mol from the main method on average (4.2% of their free energies' mean size). In 189 reactions with no outer waters, ωB97M-V by Psi4 was 0.9 kJ/mol from the main method on average (1.3% of their free energies' mean size).", "runs": "The runs below include those on rival forms, whose warnings needn't apply to the forms that are used."}, "results": [{"model": "with 12 outer waters", "equation": "[MoO₂(C₃H₂O₄)(OH)(H₂O)]⁻ + C₃H₄O₄ ⇌ [MoO₂(C₃H₂O₄)(C₃H₃O₄)(H₂O)]⁻ + H₂O", "known_error": "We found too few measured constants of this sort to check it. As a rough guide, this is the check of our binding constants. Against 553 binding constants that were measured, or follow from measured constants, ωB97M-V's values with 12 outer waters were 2.5 powers of ten off on average (50% of their mean size), with a mean error of +1.8.", "scatter": "Independent searches of one solute's outer waters scatter by about 6 kJ/mol, which here is a standard deviation of about 1.5 in the value.", "log₁₀ K of exchange": {"ωB97M-V": -2.8, "PBE0-D3(BJ)": -2.2, "r²SCAN-D4": -3.6}, "agreement": "The 3 methods agree in sign, and span 1.4, or 50% of ωB97M-V's value. They share the structures and the model of the water, whose errors aren't in that spread."}, {"model": "with no outer waters", "equation": "[MoO₂(C₃H₂O₄)(OH)(H₂O)]⁻ + C₃H₄O₄ ⇌ [MoO₂(C₃H₂O₄)(C₃H₃O₄)(H₂O)]⁻ + H₂O", "known_error": "We found too few measured constants of this sort to check it. As a rough guide, this is the check of our binding constants. Against 553 binding constants that were measured, or follow from measured constants, ωB97M-V's values with no outer waters were 9.3 powers of ten off on average (185% of their mean size), with a mean error of +9.3.", "log₁₀ K of exchange": {"ωB97M-V": -0.9, "PBE0-D3(BJ)": 0.2, "r²SCAN-D4": 0.1, "LC-ωPBE-D3(BJ)": -0.4}, "agreement": "The 4 methods differ in sign, and span 1.1. They share the structures and the model of the water, whose errors aren't in that spread.", "in_another_continuum": {"ωB97M-V in C-PCM": 0.1}}], "species": [{"species": "[MoO₂(C₃H₂O₄)(OH)(H₂O)]⁻", "spin": "singlet", "coordination_number": 6, "shape": "distorted octahedral", "opposite_each_other": ["H₂O and O", "O and carboxyl O of C₃H₂O₄", "OH and carboxyl O of C₃H₂O₄"], "bonds_to_the_centre": [{"donor": "carboxyl O of C₃H₂O₄", "B3LYP-D4_lengths_Å": [2.035, 2.159], "ωB97M-V_bond_orders": [0.48, 0.32]}, {"donor": "O", "B3LYP-D4_lengths_Å": [1.703, 1.71], "ωB97M-V_bond_orders": [1.73, 1.72]}, {"donor": "OH", "B3LYP-D4_lengths_Å": [1.916], "ωB97M-V_bond_orders": [0.78]}, {"donor": "H₂O", "B3LYP-D4_lengths_Å": [2.428], "ωB97M-V_bond_orders": [0.15]}], "ωB97M-V_charges_e": {"Mo": 1.88, "C₃H₂O₄": -1.36, "O, on average": -0.61, "OH": -0.4, "H₂O": 0.1}, "most_positive_proton": {"on": "O", "ωB97M-V_charge_e": 0.429, "B3LYP-D4_bond_length_Å": 0.971}, "ωB97M-V_levels_eV": {"highest filled": -10.099, "lowest empty": -0.039}, "ωB97M-V_dipole_D": 6.0, "symmetry_number": 0.5, "searched": {"relaxations by the learned potential": 1320, "constitutions ranked by DFT": 146}, "its_clusters_with_outer_waters": [{"hydrogen_bonds_given_to_the_outer_waters": 3, "hydrogen_bonds_taken_from_them": 7, "ωB97M-V_charge_on_them_e": -0.11, "B3LYP-D4_bonds_to_the_centre_Å": {"carboxyl O of C₃H₂O₄": [2.048, 2.189], "O": [1.704, 1.707], "OH": [1.911], "H₂O": [2.346]}}]}, {"species": "C₃H₄O₄", "spin": "singlet", "the_ligands'_movable_protons_are_on": {"carboxyl O": 2}, "most_positive_proton": {"on": "O", "ωB97M-V_charge_e": 0.434, "B3LYP-D4_bond_length_Å": 0.977}, "ωB97M-V_most_negative_donor's_charge_e": -0.59, "ωB97M-V_levels_eV": {"highest filled": -10.992, "lowest empty": 0.852}, "ωB97M-V_dipole_D": 4.01, "symmetry_number": 1, "searched": {"relaxations by the learned potential": 352, "constitutions ranked by DFT": 2}, "its_clusters_with_outer_waters": [{"hydrogen_bonds_given_to_the_outer_waters": 2, "hydrogen_bonds_taken_from_them": 4, "ωB97M-V_charge_on_them_e": 0.11}, {"hydrogen_bonds_given_to_the_outer_waters": 2, "hydrogen_bonds_taken_from_them": 5, "ωB97M-V_charge_on_them_e": 0.05}, {"hydrogen_bonds_given_to_the_outer_waters": 2, "hydrogen_bonds_taken_from_them": 3, "ωB97M-V_charge_on_them_e": 0.13}]}, {"species": "[MoO₂(C₃H₂O₄)(C₃H₃O₄)(H₂O)]⁻", "spin": "singlet", "coordination_number": 6, "shape": "distorted octahedral", "opposite_each_other": ["H₂O and O", "O and carboxyl O of C₃H₂O₄", "carboxyl O of C₃H₂O₄ and carboxyl O of C₃H₃O₄"], "bonds_to_the_centre": [{"donor": "carboxyl O of C₃H₂O₄", "B3LYP-D4_lengths_Å": [1.983, 2.097], "ωB97M-V_bond_orders": [0.57, 0.38]}, {"donor": "carboxyl O of C₃H₃O₄", "B3LYP-D4_lengths_Å": [2.03], "ωB97M-V_bond_orders": [0.48]}, {"donor": "O", "B3LYP-D4_lengths_Å": [1.696, 1.706], "ωB97M-V_bond_orders": [1.8, 1.75]}, {"donor": "H₂O", "B3LYP-D4_lengths_Å": [2.385], "ωB97M-V_bond_orders": [0.17]}], "ωB97M-V_charges_e": {"Mo": 1.87, "C₃H₂O₄": -1.24, "C₃H₃O₄": -0.55, "O, on average": -0.57, "H₂O": 0.06}, "the_ligands'_movable_protons_are_on": {"carboxyl O": 1}, "most_positive_proton": {"on": "O", "ωB97M-V_charge_e": 0.425, "B3LYP-D4_bond_length_Å": 0.97}, "ωB97M-V_levels_eV": {"highest filled": -10.246, "lowest empty": -0.531}, "ωB97M-V_dipole_D": 7.1, "symmetry_number": 0.5, "searched": {"relaxations by the learned potential": 616, "constitutions ranked by DFT": 64}, "B3LYP-D4_atoms_Å": "Mo 0.000 0.000 0.000; O -0.747 1.847 -0.653; C -1.221 2.911 -0.086; O -1.575 3.900 -0.729; C -1.307 2.919 1.432; C -1.586 1.595 2.107; O -0.960 0.530 1.652; O -2.329 1.512 3.076; H -2.046 3.659 1.760; H -0.317 3.249 1.794; O 3.555 1.308 -5.580; C 3.153 1.604 -4.468; O 3.548 2.721 -3.879; C 2.172 0.709 -3.727; C 1.815 1.067 -2.300; O 1.096 0.181 -1.699; O 2.187 2.132 -1.781; H 2.552 -0.324 -3.756; H 1.234 0.695 -4.309; O 1.046 -1.085 0.799; O -1.195 -0.981 -0.699; O 1.566 1.620 0.781; H 3.126 2.773 -2.971; H 1.926 2.046 -0.033; H 2.327 1.206 1.218", "its_clusters_with_outer_waters": [{"hydrogen_bonds_given_to_the_outer_waters": 1, "hydrogen_bonds_taken_from_them": 7, "ωB97M-V_charge_on_them_e": -0.26, "B3LYP-D4_bonds_to_the_centre_Å": {"carboxyl O of C₃H₂O₄": [1.98, 2.106], "carboxyl O of C₃H₃O₄": [2.004], "O": [1.699, 1.714], "H₂O": [2.31]}}], "the_first_cluster's_B3LYP-D4_atoms_Å": "Mo 0.000 0.000 0.000; O -0.493 1.784 -1.004; C -1.005 2.897 -0.625; O -0.860 3.941 -1.285; C -1.803 2.947 0.662; C -2.244 1.650 1.299; O -1.515 0.574 1.139; O -3.247 1.616 2.008; H -2.681 3.590 0.519; H -1.166 3.456 1.408; O 4.570 1.940 -4.307; C 4.262 1.831 -3.129; O 4.733 2.676 -2.231; C 3.371 0.703 -2.647; C 2.676 0.902 -1.322; O 1.623 0.171 -1.163; O 3.115 1.687 -0.469; H 4.020 -0.186 -2.531; H 2.639 0.456 -3.425; O 0.674 -1.075 1.153; O -0.857 -1.005 -1.069; O 1.009 1.670 1.237; H 4.304 2.482 -1.349; H 1.896 1.853 0.861; H 1.124 1.439 2.204; O 2.765 0.745 -6.100; H 2.861 1.160 -6.970; H 3.473 1.144 -5.547; O 1.305 3.578 -2.994; H 1.500 4.419 -3.433; H 0.526 3.761 -2.419; O 0.454 1.642 -4.776; H 1.252 1.303 -5.241; H 0.785 2.330 -4.151; O 3.466 -0.641 1.687; H 3.580 0.259 1.341; H 2.500 -0.779 1.659; O 4.182 -2.205 -0.521; H 5.123 -2.418 -0.431; H 3.974 -1.659 0.272; O 1.196 1.109 3.823; H 2.058 0.713 4.022; H 0.528 0.420 4.092; O 0.306 -3.004 3.149; H 0.524 -2.438 2.380; H 1.160 -3.339 3.461; O -0.582 -0.780 4.599; H -0.293 -1.610 4.155; H -1.520 -0.656 4.320; O -3.226 -0.501 3.813; H -3.294 0.233 3.159; H -3.809 -0.242 4.542; O -1.455 -0.004 -3.743; H -1.120 -0.412 -2.925; H -0.717 0.567 -4.076; O -1.840 6.398 -0.443; H -1.676 6.447 0.511; H -1.504 5.511 -0.706; O -3.492 1.404 -2.473; H -2.757 0.943 -2.943; H -3.301 1.260 -1.534"}], "run_times": ["a search by a learned potential (OrbMol-v2, with a cheap continuum), with single points by B3LYP-D4 in C-PCM water in PySCF (23 atoms): 344 s on 16 vCPUs (AMD EPYC).", "relaxation of the likeliest forms by B3LYP-D4 in C-PCM water, in PySCF, 6 runs (17 to 20 atoms): 102 to 722 s each on 8 vCPUs (AMD EPYC, Intel Xeon).", "a search by a learned potential (OrbMol-v2, with a cheap continuum), with single points and forces by B3LYP-D4 in C-PCM water in PySCF, 3 runs (23 to 31 atoms): 381 to 1,189 s each on 16 vCPUs (AMD EPYC, Intel Xeon).", "a search by a learned potential (OrbMol-v2, with a cheap continuum and a closed-shell stand-in for the centre), with single points by B3LYP-D4 in C-PCM water in PySCF (23 atoms): 242 s on 16 vCPUs (Intel Xeon).", "a search by a learned potential (OrbMol-v2, with a cheap continuum and a closed-shell stand-in for the centre), with single points and forces by B3LYP-D4 in C-PCM water in PySCF, 3 runs (23 to 31 atoms): 564 to 1,619 s each on 16 vCPUs (AMD EPYC, Intel Xeon).", "a search by a learned potential (OrbMol-v2, with a cheap continuum), with single points by B3LYP-D4 in C-PCM water in PySCF, 2 runs (3 to 11 atoms): 18 to 197 s each on 8 vCPUs (AMD EPYC).", "relaxation of the likeliest forms by B3LYP-D4 in C-PCM water, in PySCF, 3 runs (3 to 11 atoms): 17 to 144 s each on 4 vCPUs (AMD EPYC).", "vibrations by B3LYP-D4 in C-PCM water, in PySCF, 3 runs (3 to 11 atoms): 5 to 209 s each on 4 vCPUs (AMD EPYC).", "def2-TZVPD single points in PySCF, in four functionals in SMD water, and in ωB97M-V also in C-PCM and a vacuum, 17 runs (3 to 20 atoms): 11 to 1,240 s each on 4 vCPUs (AMD EPYC, Intel Xeon).", "vibrations by B3LYP-D4 in C-PCM water, in PySCF, 6 runs (14 to 25 atoms): 198 to 1,602 s each on 16 vCPUs (AMD EPYC).", "a search for forms with more bound waters by a learned potential (OrbMol-v2, with a cheap continuum), with single points by B3LYP-D4 in C-PCM water in PySCF, 2 runs (20 to 28 atoms): 69 to 128 s each on 8 vCPUs (AMD EPYC).", "a search of outer waters by a learned potential (OrbMol-v2, with a cheap continuum), 9 runs (47 to 61 atoms): 768 to 1,184 s each on 32 vCPUs (AMD EPYC, Intel Xeon).", "relaxation with outer waters by B3LYP-D4 in C-PCM water, in PySCF, 8 runs (47 to 53 atoms): 398 to 1,910 s each on 16 vCPUs (AMD EPYC, Intel Xeon).", "a search of outer waters by a learned potential (OrbMol-v2, with a cheap continuum), with a closed-shell stand-in for the centre, 3 runs (53 to 61 atoms): 989 to 2,055 s each on 32 vCPUs (AMD EPYC, Intel Xeon).", "vibrations with outer waters by B3LYP-D4 in C-PCM water, in PySCF, 9 runs (47 to 61 atoms): 1,729 to 4,414 s each on 32 vCPUs (AMD EPYC, Intel Xeon).", "def2-TZVPD single points in PySCF, in three functionals in SMD water (53 atoms): 836 s on 32 vCPUs (AMD EPYC).", "a search by a learned potential (OrbMol-v2, with a cheap continuum), with single points and forces by B3LYP-D4 in C-PCM water in PySCF (11 atoms): 156 s on 8 vCPUs (AMD EPYC).", "def2-TZVPD single points in PySCF, in three functionals in SMD water, 6 runs (47 atoms): 655 to 1,094 s each on 16 vCPUs (AMD EPYC, Intel Xeon).", "relaxation of the likeliest forms by B3LYP-D4 in C-PCM water, in PySCF, 2 runs (25 to 28 atoms): 1,096 to 1,351 s each on 16 vCPUs (AMD EPYC, Intel Xeon).", "def2-TZVPD single points in PySCF, in four functionals in SMD water, and in ωB97M-V also in C-PCM and a vacuum, 8 runs (22 to 25 atoms): 787 to 1,622 s each on 8 vCPUs (AMD EPYC, Intel Xeon).", "relaxation with outer waters by B3LYP-D4 in C-PCM water, in PySCF, 4 runs (61 atoms): 1,171 to 1,843 s each on 32 vCPUs (AMD EPYC).", "def2-TZVPD single points in PySCF, in three functionals in SMD water, 2 runs (61 atoms): 1,173 to 1,568 s each on 60 vCPUs (Intel Xeon)."]}